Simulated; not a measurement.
{"formula": "Mg4Sb2O", "space_group": "I4/mmm", "property": "dielectric response", "method": {"name": "r²SCAN perturbation theory, at 0 K", "program": "dft", "known_error": "In our tests against measurements, in r²SCAN, electronic permittivities of main-group and closed-shell compounds were typically 4% too high (65 crystals), and static ones from 20 to 40 were 16% off (20, mostly measured at room temperature)."}, "notes": ["In our tests on crystals that have gaps under 1.5 eV and no Pb or Bi, the electronic permittivity was up to 40% off.", "The indices and the reflectance, at normal incidence, hold well below the gap and above the vibrations, and the polarisability is by Clausius and Mossotti's relation. A single permittivity is a mean over directions, and the single index and the reflectance follow from the mean electronic permittivity. The principal indices are listed lowest first, and the birefringence is their spread.", "Tensors have x along a and y in the plane of a and b, and a Born tensor is that of the atom at its site's listed position, with a row for each direction of the field. An element's sites are numbered in the structure's order.", "The listed frequencies are harmonic, at Γ and transverse, with each degenerate set given once. Stability away from Γ wasn't calculated.", "The values leave out spin–orbit coupling."], "caution": "Some of these results are doubtful; see the notes after them.", "values": {"static_permittivity": 25.8, "electronic_permittivity": 9.94, "ionic_permittivity": 15.9, "refractive_index": 3.15, "principal_refractive_indices": [3.13, 3.13, 3.201], "birefringence": 0.071, "reflectance_below_the_gap": 0.269, "electronic_polarisability_Å3_per_formula_unit": 24.0, "static_permittivity_tensor": [[27.3, 0, 0], [0, 27.3, 0], [0, 0, 22.9]], "electronic_permittivity_tensor": [[9.79, 0, 0], [0, 9.79, 0], [0, 0, 10.2]], "born_charges_e": [{"site": "Mg1", "mean": 2.37, "tensor": [[2.85, 0, 0], [0, 1.41, 0], [0, 0, 2.85]]}, {"site": "Mg2", "mean": 2.54, "tensor": [[2.77, 0, 0], [0, 2.77, 0], [0, 0, 2.07]]}, {"site": "Sb", "mean": -3.09}, {"site": "O", "mean": -3.65, "tensor": [[-3.64, 0, 0], [0, -3.64, 0], [0, 0, -3.65]]}], "infrared_active_frequencies_cm-1": [149, 181, 190, 222, 295, 348, 372], "permittivity_that_each_adds": [8.79, 0.2, 2.69, 0.69, 0.92, 1.78, 0.83], "other_optical_frequencies_cm-1": [91, 138, 164, 211, 237], "highest_polar_longitudinal_frequency_cm-1": 429}, "structure": {"cell": {"a": 4.317, "c": 14.433}, "sites": [["Mg", "4c", 0, 0.5, 0], ["Mg", "4e", 0, 0, 0.1559], ["Sb", "4e", 0, 0, 0.356], ["O", "2a", 0, 0, 0]], "relaxed_in": "r²SCAN", "starting_structure": "a calculated one from the Alexandria database"}, "ground_state": {"method": "r²SCAN", "program": "dft", "energy_above_hull_meV_per_atom": 102, "magnetic_order": "none"}, "notes_on_the_results": {"notes": ["The k-mesh may be coarse for the vibrations. It wasn't refined further, since a small error in their forces would change the static permittivity by under 4%.", "The least direct gap is only 1.30 eV in r²SCAN, whose gaps are usually too narrow, so the electronic permittivity and the figures that grow with it may be too large. In our tests r²SCAN's ε∞ was 7% above measurement in GaAs, but 29% in Cu₂O, whose band edge has d states.", "Of the 15.9 that the ions add to the mean permittivity, 8.79 comes from the vibration at 149 cm⁻¹ (kinetic energy 76% Mg and 24% Sb), 2.69 from that at 190 cm⁻¹ (69% Mg and 30% Sb) and 1.78 from that at 348 cm⁻¹ (84% O and 15% Mg). The polar vibrations' mean frequency, weighted by what each adds and taken over inverse squares, is 174 cm⁻¹.", "The lowest optical vibration's kinetic energy is 86% Sb and 14% Mg, and the highest one's 54% Mg and 46% O.", "The structure's symmetry forbids piezoelectricity.", "The remaining notes are on the crystal's structure and ground state.", "Without spin–orbit coupling, a narrow gap in r²SCAN of a compound of Sb, Te, Hg or Tl can be too wide as well as too narrow."]}, "run_times": {"this_property": ["r²SCAN DFPT Γ-point phonons, permittivity and Born charges with their ground state (7 atoms, 147 k-points, 10×10×10 k-mesh for the density and further k-points of its own for the field's response): 39 s on 16 vCPUs (Intel Xeon)."]}}